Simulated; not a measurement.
{"formula": "HgBeTe2", "space_group": "Pmc2_1", "property": "electric field gradients and quadrupole couplings", "method": {"name": "r²SCAN+rVV10", "program": "dft", "known_error": "These runs use's own PAW data, which differ from the ground state's."}, "notes": ["The gradients are for atoms at rest. Vzz is the tensor's principal value of largest size. A coupling is the size of eQVzz/h, for the isotope's tabulated quadrupole moment Q (Stone, IAEA, INDC(NDS)-0833, 2021). A site's number counts its element's sites in the structure's order.", "Spin–orbit coupling is left out, which can move the gradients at and beside Hg and Te. In our tests it moved some heavy elements' by next to nothing, and Bi's in Bi₂Se₃ by over half.", "We haven't compared a gradient at Hg with measurement, so the known error doesn't cover it.", "The remaining notes are on the crystal's structure and ground state.", "Without spin–orbit coupling, a narrow gap in r²SCAN+rVV10 of a compound of Sb, Te, Hg or Tl can be too wide as well as too narrow.", "With spin–orbit coupling a gap in r²SCAN+rVV10 is usually too narrow, so it needn't be nearer the real one than the gap without."], "caution": "Some of these results are doubtful; see the notes after them.", "structure": {"cell": {"a": 4.214, "b": 7.481, "c": 7.079}, "sites": [["Hg", "2a", 0, 0.1721, 0], ["Be", "2b", 0.5, 0.343, 0.4889], ["Te", "2a", 0, 0.19, 0.3944], ["Te", "2b", 0.5, 0.3668, 0.8352]], "relaxed_in": "r²SCAN+rVV10", "starting_structure": "a calculated one from the Alexandria database"}, "values": {"sites": {"Hg": {"Vzz_1e21_V_per_m2": -7.27, "asymmetry": 0.86, "Vzz_axis": "at 45° to its shortest bond (to Te)", "isotope": "201Hg", "quadrupole_coupling_size_MHz": 68.0, "highest_NQR_line_MHz": 38.0}, "Be": {"Vzz_1e21_V_per_m2": 0.078, "asymmetry": 0.95, "isotope": "9Be", "quadrupole_coupling_size_MHz": 0.099, "highest_NQR_line_MHz": 0.057}, "Te1": {"Vzz_1e21_V_per_m2": -8.76, "asymmetry": 0.99}, "Te2": {"Vzz_1e21_V_per_m2": 7.28, "asymmetry": 0.32}}}, "ground_state": {"method": "r²SCAN+rVV10", "program": "dft", "energy_above_hull_meV_per_atom": 36, "magnetic_order": "none"}, "notes_on_the_results": {"notes": ["Where the asymmetry is near 1, Vzz's sign and axis say little."]}, "run_times": {"this_property": ["r²SCAN+rVV10 single point with electric field gradients (8 atoms, 168 k-points): 26 s on 4 vCPUs (Intel Xeon)."]}}